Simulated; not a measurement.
{"material": "amorphous Co₇₈Fe₁₁Zr₁₁", "nominal_atomic_percent": {"Co": 78.0, "Fe": 11.0, "Zr": 11.0}, "how_its_cells_were_made": "The learned potential PET-OMat-S 1.0 cooled 4 melts of about 100 atoms (starting temperature 1700 to 1900 K) at 14 to 42 K/ps, with its pressure corrected to DFT's, to 45% of their starting temperature, and then to 300 K in a few ps. VASP, in r²SCAN at one k-point, with collinear spin from a ferromagnetic start, then relaxed each glass's atoms and volume at 0 K. So fast a quench leaves more disorder than a real glass has, and the composition may really crystallise or unmix.", "cell": "Number 2 of 4. One cell's values scatter about the glass's.", "atoms_in_the_cell": {"Co": 78, "Fe": 11, "Zr": 11}, "structure": {"method": "A learned potential's quench, relaxed in r²SCAN by VASP.", "cubic_cell_side_angstrom": 10.695, "positions_angstrom": {"Co": [[6.56, 6.38, 6.6], [0.45, 10.15, 2.99], [6.98, 3.27, 1.42], [1.73, 6.34, 1.63], [10.08, 2.5, 8.06], [8.96, 8.53, 9.16], [8.16, 7.83, 2.27], [8.13, 2.37, 9.74], [9.66, 9.31, 4.94], [3.65, 2.4, 4.92], [8.51, 7.79, 6.87], [8.9, 10.44, 2.81], [8.24, 5.49, 2.72], [4.37, 6.24, 0.97], [8.38, 7.2, 4.62], [2.88, 9.62, 8.2], [9.08, 3.84, 0.77], [1.06, 8.57, 1.2], [9.61, 4.48, 9.18], [4.83, 3.92, 0.88], [5.23, 0.39, 4.66], [0.65, 8.74, 9.58], [8.85, 5.5, 6.68], [1.33, 5.82, 4.33], [5.89, 2.35, 8.42], [3.02, 10.66, 4.27], [10.14, 6.79, 8.2], [3.38, 8.28, 1.65], [10.45, 1.13, 4.44], [9.63, 0.24, 9.23], [6.69, 8.26, 8.33], [4.51, 7.75, 7.84], [7.95, 1.5, 7.63], [10.49, 2.24, 10.31], [1.69, 3.25, 8.9], [8.66, 1.09, 0.9], [0.2, 2.21, 1.97], [1.87, 1.69, 3.44], [0.67, 3.42, 4.38], [10.0, 0.66, 6.68], [0.74, 4.23, 0.36], [6.06, 2.57, 6.04], [8.2, 9.93, 7.36], [10.5, 9.16, 7.4], [6.94, 5.78, 0.78], [2.89, 4.79, 5.7], [7.08, 9.83, 1.23], [2.53, 10.5, 1.96], [9.74, 5.19, 4.57], [3.19, 5.38, 8.19], [5.79, 5.03, 2.74], [3.78, 9.18, 6.03], [7.66, 3.82, 7.59], [9.28, 2.96, 5.87], [10.53, 7.21, 5.65], [2.56, 10.04, 10.43], [7.73, 6.14, 8.82], [3.89, 6.43, 3.38], [7.3, 7.88, 10.61], [9.37, 9.31, 0.67], [6.94, 9.28, 3.63], [6.74, 1.0, 2.64], [4.65, 8.65, 4.01], [4.24, 6.82, 5.71], [3.2, 0.74, 6.55], [4.16, 1.67, 2.59], [1.28, 2.12, 6.26], [4.18, 3.48, 9.4], [5.28, 6.22, 9.46], [2.87, 4.91, 10.6], [3.45, 3.02, 7.19], [5.03, 4.66, 4.99], [3.59, 1.13, 8.98], [6.2, 6.79, 4.2], [1.13, 5.86, 9.38], [5.84, 2.83, 3.67], [0.4, 0.16, 0.51], [7.38, 10.41, 9.64]], "Fe": [[6.65, 4.17, 9.8], [6.4, 8.71, 5.83], [5.81, 7.72, 2.03], [10.34, 7.4, 2.98], [1.19, 0.73, 8.45], [7.34, 4.6, 5.02], [4.89, 10.15, 2.28], [2.74, 7.43, 10.0], [1.27, 10.22, 5.86], [10.68, 4.8, 2.46], [5.34, 4.64, 7.48]], "Zr": [[1.91, 7.45, 7.15], [5.66, 1.37, 0.17], [5.55, 0.01, 7.51], [8.75, 2.82, 3.26], [7.77, 0.64, 5.15], [2.9, 4.14, 2.81], [0.6, 4.62, 6.9], [4.96, 9.01, 10.28], [9.74, 6.55, 0.33], [2.01, 8.25, 3.94], [2.48, 2.03, 0.44]]}}, "density": {"method": "The volume that VASP's r²SCAN gave after the learned potential's quench.", "known_error": "Against 31 measured amorphous metals it was 3% high on average, and its root-mean-square error in a change was 9%.", "g_per_cm3": 8.44}}